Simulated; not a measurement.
{"property": "hyperfine couplings of a paramagnetic defect, as ESR and ENDOR would see them", "host": "rutile SnO₂", "formula": "SnO2", "defect": "Cr on a site of Sn", "symbol": "Cr_Sn", "charge": -1, "spin_S": "3/2", "method": "Every coupling is calculated by DFT, and not measured, in the plane-wave PAW program VASP 6.6.1 (a patched build), with the tensors as in Szász, Hornos, Marsman and Gali (Phys. Rev. B 88, 075202). Each is under its method's name: the screened hybrid HSE06; DD-PBE0, an unscreened hybrid with a share of 1/ε∞ = 0.243 of exact exchange (with ε∞ from r²SCAN in our DFT code); the meta-GGA r²SCAN; or the GGA PBEsol. With less exact exchange a trapped carrier tends to spread further. The cell has 120 sites, on r²SCAN's lattice from our DFT code, with the Γ point alone, a cutoff of 400 eV and the PAW files Cr_pv, O and Sn_d_GW. The starting structure and the spin came from an earlier search over sites, shapes and spins, in r²SCAN and HSE06 in our DFT code. HSE06 relaxed it at that spin, aiming at forces under 0.05 eV/Å. Each method was then made self-consistent at that one structure and spin, from HSE06's orbitals. The contact term includes VASP's perturbative term for the core's polarisation at Cr and O, which VASP finds with a GGA's potential in every method. It leaves out the frozen core's polarisation at Sn. No zero-field splitting is given, since this method can't give one for spins on heavier atoms or on separate anions. The calculation is scalar-relativistic, with no spin–orbit coupling, and so has no g shift and no orbital term. It has no vibrations either. Nuclear spins, moments and abundances are from EasySpin's table, after Stone (IAEA INDC(NDS)-0658 and 0650).", "lab_check": "For transition-metal guests' own nuclei, the method missed its check against 28 measured couplings: HSE06's median error in a coupling's size was 39%, with 8 within 30%. DD-PBE0's was 39%, r²SCAN's 51% and PBEsol's 48%. Even the 16 d³ and d⁵ ions of V to Fe, which have little orbital moment, were all too small in size in HSE06, by 30 to 57%. The 5 d⁷ and d⁸ ions of Co, Ni and Cu, whose orbital term is left out, were all too large, by 15 to 216%. For nuclei other than transition-metal guests' own, the method passed its check against 73 measured couplings of 45 centres: HSE06's median error in a coupling's size was 7%, with 65 within 30%. DD-PBE0's was 7%, r²SCAN's 10% and PBEsol's 19%. HSE06's median error in 16 measured quadrupole couplings' sizes was 8%, and 58 of 71 centres had the point group of their source's model. Signs weren't checked, and many of the measured values were read from abstracts or from others' tables. Another 8 measured centres have no finished calculation.", "known_error": "In tests in HSE06 on a few centres, the largest coupling of the atom with the most spin changed by up to 7% in a cell twice as large (5 centres, in SiC, AlN, Si₃N₄ and HfO₂), by up to 3% with a higher cutoff and finer grids (9 centres), and by under 1% when relaxed further (10). In the first two of those tests, weaker couplings changed by up to 11% and 6%. All of those were at the Γ point. For five more centres in smaller cells of InGaZnO₄, In₂O₃ and ZnO, three of them at a mean-value point, the higher cutoff and finer grids changed none by over 4%. In narrower gaps the spin reaches further, and the errors are larger: for Se⁺ in Si, in PBEsol, 512 sites on a mesh changed the nearest Si's coupling by about 20%, and a weaker one by over a factor of two. Each PAW file was tested on a few small radicals or free ions, against all-electron X2C in PySCF in the same functional, with the coupling's operator by our own code. Each isotope below has VASP's error in a for the worst test with s-like spin, and for the worst with pure p or d spin, whose a comes from polarisation alone, where there was such a test. Those errors are percentages of the all-electron HSE06 value, and a positive one lies on the side away from zero. With p or d spin, much of r²SCAN's and PBEsol's difference from HSE06 in a is this error in the core's treatment, so b and the atoms' spins compare the functionals more fairly. The field gradients weren't tested in that way. Quadrupole couplings of B, Zn, Ga, Ge and In may be somewhat off. Searching 47 defects again, with three times the random moves, found a state that was over 0.1 eV lower at 5 of their 154 stable charges (3%), all in oxides.", "definitions": "Couplings are for H = S·A·I, with the state's whole spin S, and include the sign of the isotope's magnetic moment. The isotropic part a is the contact term. The axial part b is half of the dipolar principal value of largest size, so an axial tensor has a + 2b along its axis and a − b across it. At g = 2, 28.0 MHz splits a line by 1 mT. Vzz is the electric field gradient's principal value of largest size, and η is |Vxx − Vyy|/|Vzz|. In the methods other than HSE06, b and Vzz are from the principal values whose axes lie nearest to HSE06's. An atom's spin is the net spin, in electrons, of all the space that is nearer to it than to any other atom, so a vacancy's is shared among its neighbours. The parts by angular momentum are those within its PAW sphere, which misses much of a diffuse orbital and can take in some of a neighbour's. Places are in Å from the defect's middle. They and the axes are in the Cartesian frame of the primitive cell below. A small v is a vacancy.", "notes": ["In PBEsol a level is partly filled, or a filled one lies above an empty one, so there the state isn't a gapped ground state at this spin.", "Spin lies in the d shell of Cr. Except in high-spin d⁵ and octahedral d³, the missing orbital term can change its couplings by up to a factor of three, or even their sign."], "structure_in_HSE06": {"in_words": "One Cr lies on a 6-fold site of Sn, with 6 O at 2.02 to 2.03 Å.", "atoms_as_element_x_y_z_spin": ["Cr 0.00 0.00 0.00 2.88", "O 0.90 -0.91 -1.56 0.01", "O -0.90 0.91 -1.56 0.01", "O -0.90 0.91 1.56 0.01", "O 0.90 -0.91 1.56 0.01", "O 1.43 1.43 0.00 0.01", "O -1.43 -1.43 0.00 0.01"]}, "spin_on_all_atoms_by_element": {"HSE06": {"Cr": 2.88, "O": 0.1, "Sn": 0.02}, "DD-PBE0": {"Cr": 2.87, "O": 0.1, "Sn": 0.02}, "r²SCAN": {"Cr": 2.83, "O": 0.14, "Sn": 0.03}, "PBEsol": {"Cr": 2.57, "O": 0.24, "Sn": 0.19}}, "isotopes": {"⁵³Cr": {"I": "3/2", "γ/2π_MHz/T": -2.411, "Q_barn": -0.15, "natural_abundance_percent": 9.501, "tests_on_radicals": {"with pure d spin": {"all_electron_a_in_HSE06_MHz": 62.9, "VASP's_error_percent": {"HSE06": 1, "r²SCAN": 27, "PBEsol": 7}}}}, "¹¹⁹Sn": {"I": "1/2", "γ/2π_MHz/T": -15.966, "natural_abundance_percent": 8.59, "tests_on_radicals": {"with s-like spin": {"all_electron_a_in_HSE06_MHz": -4108, "VASP's_error_percent": {"HSE06": -2, "r²SCAN": -3, "PBEsol": 4}}, "with pure p spin": {"all_electron_a_in_HSE06_MHz": -1134, "VASP's_error_percent": {"HSE06": -9, "r²SCAN": -22, "PBEsol": 8}}, "VASP's_error_in_b_in_HSE06_percent": 0}}, "¹⁷O": {"I": "5/2", "γ/2π_MHz/T": -5.774, "Q_barn": -0.0256, "natural_abundance_percent": 0.038, "tests_on_radicals": {"with s-like spin": {"all_electron_a_in_HSE06_MHz": -275, "VASP's_error_percent": {"HSE06": 3, "r²SCAN": 15, "PBEsol": 6}}, "with pure p spin": {"all_electron_a_in_HSE06_MHz": -58.8, "VASP's_error_percent": {"HSE06": 5, "r²SCAN": 69, "PBEsol": 19}}, "VASP's_error_in_b_in_HSE06_percent": 2}}}, "about_the_shells": "No symmetry was imposed on the runs. The approximate point group has those of the crystal's operations that keep the nearby atoms within 0.07 Å (0.2 Å in a flexible network, if its bonds match), and the main spins and their couplings within 15%, in HSE06 or on a mesh if one was run. Spins and tensors are averaged over it, since the supercell and its k-point often have less symmetry than the defect. Where they split like nuclei by more than that, the group found is too low. A shell is the nuclei of one element that lie about as far from the defect's middle and whose principal values match within about 5% of the largest, by symmetry or by chance. Its values are their mean, and its place, neighbours and axis are those of one of them. Only the defect's own atoms, those with the most spin and the most strongly coupled are given, and none that lies nearly as close to the defect's image in the next cell. The values are for one frozen structure, whose spin can be gathered on fewer atoms than ESR finds. A real centre that hops or tunnels between like distortions shows their average, and one on another of the host's sites may differ.", "approximate_point_group": "D2h", "shells": [{"nucleus": "⁵³Cr", "count": 1, "role": "the defect's own and the one with the most spin in HSE06", "place_Å": "0.00 0.00 0.00", "neighbours": "6 O at 2.02 to 2.03 Å", "spin_on_each_atom": {"HSE06": 2.877, "DD-PBE0": 2.874, "r²SCAN": 2.831, "PBEsol": 2.569}, "spin_in_its_sphere_in_HSE06": {"s": 0.024, "p": 0.025, "d": 2.839}, "isotropic_a_MHz": {"HSE06": 31.2, "DD-PBE0": 31.3, "r²SCAN": 29.1, "PBEsol": 23.4}, "core's_part_of_a_in_HSE06_MHz": 55.9, "axial_b_MHz": {"HSE06": 1.06, "DD-PBE0": 1.07, "r²SCAN": 0.91, "PBEsol": -0.93}, "principal_values_in_HSE06_MHz": [33.3, 30.9, 29.5], "axis_of_b_in_HSE06": "0.00 0.00 1.00", "quadrupole_coupling_eQVzz/h_MHz": {"HSE06": -3.46, "DD-PBE0": -3.49, "r²SCAN": -4.55, "PBEsol": -8.23}, "η_in_HSE06": 0.44}, {"nucleus": "¹¹⁹Sn", "count": 2, "place_Å": "0.00 0.00 3.15", "from_the_nearest_atom_with_the_most_spin_Å": 3.15, "neighbours": "6 O at 2.04 to 2.09 Å", "spin_on_each_atom": {"HSE06": 0.005, "DD-PBE0": 0.005, "r²SCAN": 0.007, "PBEsol": 0.011}, "spin_in_its_sphere_in_HSE06": {"s": 0.007, "p": 0.002}, "isotropic_a_MHz": {"HSE06": -109, "DD-PBE0": -109, "r²SCAN": -156, "PBEsol": -250}, "axial_b_MHz": {"HSE06": -2.08, "DD-PBE0": -2.08, "r²SCAN": -1.95, "PBEsol": -2.18}, "principal_values_in_HSE06_MHz": [-113, -107, -106], "axis_of_b_in_HSE06": "0.00 0.00 1.00"}, {"nucleus": "¹¹⁹Sn", "count": 4, "place_Å": "2.34 -2.35 1.59", "from_the_nearest_atom_with_the_most_spin_Å": 3.68, "neighbours": "6 O at 2.03 to 2.09 Å", "spin_on_each_atom": {"HSE06": 0.002, "DD-PBE0": 0.002, "r²SCAN": 0.002, "PBEsol": 0.005}, "spin_in_its_sphere_in_HSE06": {"s": 0.001, "p": 0.001}, "isotropic_a_MHz": {"HSE06": -23.7, "DD-PBE0": -23.9, "r²SCAN": -32.5, "PBEsol": -114}, "axial_b_MHz": {"HSE06": -0.93, "DD-PBE0": -0.94, "r²SCAN": -0.93, "PBEsol": -0.9}, "principal_values_in_HSE06_MHz": [-25.5, -23.0, -22.5], "axis_of_b_in_HSE06": "0.65 -0.65 0.38"}, {"nucleus": "¹¹⁹Sn", "count": 4, "place_Å": "2.35 2.34 -1.58", "from_the_nearest_atom_with_the_most_spin_Å": 3.68, "neighbours": "6 O at 2.04 to 2.09 Å", "spin_on_each_atom": {"HSE06": 0.002, "DD-PBE0": 0.002, "r²SCAN": 0.002, "PBEsol": 0.006}, "spin_in_its_sphere_in_HSE06": {"s": 0.001, "p": 0.001}, "isotropic_a_MHz": {"HSE06": -18.9, "DD-PBE0": -19.0, "r²SCAN": -28.9, "PBEsol": -122}, "axial_b_MHz": {"HSE06": -1.07, "DD-PBE0": -1.08, "r²SCAN": -1.09, "PBEsol": -1.09}, "principal_values_in_HSE06_MHz": [-21.0, -18.0, -17.6], "axis_of_b_in_HSE06": "0.63 0.63 -0.46"}, {"nucleus": "¹⁷O", "count": 2, "place_Å": "1.43 1.43 0.00", "from_the_nearest_atom_with_the_most_spin_Å": 2.02, "neighbours": "1 Cr at 2.02 Å and 2 Sn at 2.04 Å", "spin_on_each_atom": {"HSE06": 0.014, "DD-PBE0": 0.014, "r²SCAN": 0.018, "PBEsol": 0.004}, "spin_in_its_sphere_in_HSE06": {"s": -0.002, "p": -0.005}, "isotropic_a_MHz": {"HSE06": 4.08, "DD-PBE0": 4.01, "r²SCAN": 2.02, "PBEsol": 0.81}, "core's_part_of_a_in_HSE06_MHz": -0.14, "axial_b_MHz": {"HSE06": -0.89, "DD-PBE0": -0.9, "r²SCAN": -0.92, "PBEsol": -0.41}, "principal_values_in_HSE06_MHz": [5.52, 4.42, 2.29], "axis_of_b_in_HSE06": "0.71 -0.71 0.00", "quadrupole_coupling_eQVzz/h_MHz": {"HSE06": 6.53, "DD-PBE0": 6.51, "r²SCAN": 6.29, "PBEsol": 5.99}, "η_in_HSE06": 0.19}, {"nucleus": "¹⁷O", "count": 4, "place_Å": "0.90 -0.91 1.56", "from_the_nearest_atom_with_the_most_spin_Å": 2.02, "neighbours": "1 Cr at 2.02 Å and 2 Sn at 2.03 to 2.04 Å", "spin_on_each_atom": {"HSE06": 0.014, "DD-PBE0": 0.015, "r²SCAN": 0.02, "PBEsol": 0.018}, "spin_in_its_sphere_in_HSE06": {"s": -0.001, "p": -0.006}, "isotropic_a_MHz": {"HSE06": 3.25, "DD-PBE0": 3.19, "r²SCAN": 1.25, "PBEsol": 0.34}, "core's_part_of_a_in_HSE06_MHz": -0.2, "axial_b_MHz": {"HSE06": -1.19, "DD-PBE0": -1.19, "r²SCAN": -1.21, "PBEsol": -1.3}, "principal_values_in_HSE06_MHz": [5.43, 3.44, 0.86], "quadrupole_coupling_eQVzz/h_MHz": {"HSE06": 6.27, "DD-PBE0": 6.25, "r²SCAN": 6.04, "PBEsol": 5.97}, "η_in_HSE06": 0.38}, {"nucleus": "¹⁷O", "count": 4, "place_Å": "1.46 1.45 3.21", "from_the_nearest_atom_with_the_most_spin_Å": 3.81, "neighbours": "3 Sn at 2.06 Å", "spin_on_each_atom": {"HSE06": 0.002, "DD-PBE0": 0.002, "r²SCAN": 0.003, "PBEsol": 0.006}, "spin_in_its_sphere_in_HSE06": {"p": 0.002}, "isotropic_a_MHz": {"HSE06": -1.03, "DD-PBE0": -1.03, "r²SCAN": -1.43, "PBEsol": -4.89}, "core's_part_of_a_in_HSE06_MHz": 0.07, "axial_b_MHz": {"HSE06": -0.21, "DD-PBE0": -0.21, "r²SCAN": -0.21, "PBEsol": -0.23}, "principal_values_in_HSE06_MHz": [-1.46, -0.89, -0.74], "axis_of_b_in_HSE06": "0.46 0.46 0.76", "quadrupole_coupling_eQVzz/h_MHz": {"HSE06": 6.5, "DD-PBE0": 6.48, "r²SCAN": 6.24, "PBEsol": 6.4}, "η_in_HSE06": 0.07}, {"nucleus": "¹⁷O", "count": 8, "place_Å": "0.93 3.84 -1.60", "from_the_nearest_atom_with_the_most_spin_Å": 4.27, "neighbours": "3 Sn at 2.06 to 2.07 Å", "spin_on_each_atom": {"HSE06": 0.001, "DD-PBE0": 0.001, "r²SCAN": 0.001, "PBEsol": 0.003}, "isotropic_a_MHz": {"HSE06": -0.28, "DD-PBE0": -0.28, "r²SCAN": -0.41, "PBEsol": -3.65}, "core's_part_of_a_in_HSE06_MHz": 0.02, "axial_b_MHz": {"HSE06": -0.16, "DD-PBE0": -0.16, "r²SCAN": -0.16, "PBEsol": -0.14}, "principal_values_in_HSE06_MHz": [-0.6, -0.14, -0.11], "axis_of_b_in_HSE06": "0.18 0.92 -0.34", "quadrupole_coupling_eQVzz/h_MHz": {"HSE06": 6.61, "DD-PBE0": 6.59, "r²SCAN": 6.35, "PBEsol": 6.47}, "η_in_HSE06": 0.08}], "agreement_between_methods": {"about": "Each is against HSE06. The overlap is 1 − Σ|s − s′|/Σ(|s| + |s′|) over all atoms, and is 1 where their spins are the same. The counts and the mean are over the shells above that have a principal value of 5 MHz or more in HSE06, and the mean is of the changes' sizes, in the principal value whose axis lies nearest to that of HSE06's largest. DD-PBE0 has nearly HSE06's share of exact exchange in this host, so their agreement is little test.", "DD-PBE0": {"overlap_of_the_atoms'_spins": 1.0, "shells_with_the_same_sign_of_a": "6 of 6", "same_strongest_shell": true, "mean_change_in_the_largest_principal_value_percent": 1}, "r²SCAN": {"overlap_of_the_atoms'_spins": 0.98, "shells_with_the_same_sign_of_a": "6 of 6", "same_strongest_shell": true, "mean_change_in_the_largest_principal_value_percent": 35}, "PBEsol": {"overlap_of_the_atoms'_spins": 0.89, "shells_with_the_same_sign_of_a": "6 of 6", "same_strongest_shell": true, "mean_change_in_the_largest_principal_value_percent": 185}}, "host_crystal": {"space_group": "P4_2/mnm", "primitive_cell_Å": ["0.0000 0.0000 3.2007", "4.7596 0.0000 0.0000", "0.0000 4.7596 0.0000"], "supercell_matrix": [[-2, 2, -1], [2, -1, -2], [-2, -2, 1]], "nearest_image_Å": 12.4}, "run_times": ["a rough start in PBEsol or PBEsol+U, an HSE06 relaxation, and the couplings in HSE06 and then in the three other methods, in VASP (120 atoms): 51,901 s on 16 vCPUs (Intel Xeon)."]}